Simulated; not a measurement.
{"formula": "Mg2Pt4Cu3", "space_group": "C2/m", "property": "relaxed structure and formation energy", "method": {"name": "r²SCAN", "program": "our DFT code", "known_error": "On alloys and other crystals with few anions or none in our tests, it missed measured formation enthalpies by 0.05 eV per atom and volumes by 1.5% on average. Its competing phases and elements may have used any of our builds. Put on one zero, their energies agreed within 0.13 meV per atom in nine of ten, but about one magnetic run in fifty ended in another state."}, "notes": ["A learned potential took the relaxation's first steps, and DFT finished it. No distortion of lower symmetry was looked for, except any that an order of spins or orbitals brings, so the crystal may be unstable against one.", "The values with spin–orbit coupling rest on a further run, with no atom moved. All the others leave it out. In our tests on six compounds, our DFT code and VASP differed by 0.01 eV per atom on average in the coupling's effect on the formation energy.", "The hull is built from a list of measured and predicted phases of these elements, in the same method. Most of those were relaxed by a learned potential and then loosely by DFT, which in a few left the potential's cell as it was.", "In our tests the cohesive energies of 22 transition metals missed by 0.4 eV per atom on average, and a compound carries its elements' errors in proportion.", "The states at the Fermi level are averaged over about 0.1 eV.", "A label such as Pt1 counts that element's sites, in the structure's order.", "The formation energy is relative to hcp Mg, fcc Pt and fcc Cu.", "Our list of phases has no other structure of this formula, so none was compared."], "values": {"formation_energy_eV_per_atom": -0.463, "energy_above_hull_meV_per_atom": 59, "cohesive_energy_eV_per_atom": 4.67, "band_gap_eV": 0.0, "states_at_fermi_level_per_eV_per_atom": 0.31, "unenhanced_sommerfeld_coefficient_mJ_per_K2_per_mol_of_atoms": 0.73, "density_g_per_cm3": 13.25, "volume_Å3_per_atom": 14.2, "magnetic_order": "none", "formation_energy_with_spin_orbit_eV_per_atom": -0.439, "band_gap_with_spin_orbit_eV": 0.0, "states_at_fermi_level_with_spin_orbit_per_eV_per_atom": 0.32, "dimensions_of_bonding": 3, "is_polar": false, "nearest_neighbours_Å": {"Cu–Cu": 2.52, "Pt–Cu": 2.64, "Mg–Pt": 2.69}, "neighbours": {"Mg": "7 Pt (1 at 2.69, 5 at 2.70 and 1 at 2.73 Å) and 5 Cu (1 at 2.72 and 4 at 2.77 Å) [cuboctahedron]", "Pt1": "6 Cu (1 at 2.64, 2 at 2.66 and 3 at 2.72 Å), 3 Pt (1 at 2.68 and 2 at 2.80 Å) and 3 Mg (2 at 2.70 and 1 at 2.73 Å) [cuboctahedron]", "Pt2": "4 Mg (1 at 2.69 and 3 at 2.70 Å), 4 Cu (3 at 2.70 and 1 at 2.71 Å) and 4 Pt (2 at 2.78 and 2 at 2.80 Å) [cuboctahedron]", "Cu1": "8 Pt (4 at 2.70, 2 at 2.71 and 2 at 2.72 Å) and 4 Mg at 2.77 Å [cuboctahedron]", "Cu2": "3 Cu (1 at 2.52 and 2 at 2.80 Å), 6 Pt at 2.64 to 2.72 Å and 3 Mg (1 at 2.72 and 2 at 2.77 Å) [cuboctahedron]"}, "shortest_distances_of_other_pairs_Å": {"Mg–Mg": 3.91}, "lowest_mixture_of_other_formulas": [{"formula": "MgPt2Cu", "space_group": "P4/mmm", "share_of_atoms": 0.444, "formation_energy_eV_per_atom": -0.576, "structure_is_from": "OQMD"}, {"formula": "Mg2Pt3Cu", "space_group": "Cmmm", "share_of_atoms": 0.333, "formation_energy_eV_per_atom": -0.694, "structure_is_by_analogy": true}, {"formula": "PtCu3", "space_group": "Pm-3m", "share_of_atoms": 0.222, "formation_energy_eV_per_atom": -0.158, "structure_is_from": "the Materials Project"}], "energy_above_that_mixture_meV_per_atom": 59}, "structure": {"cell": {"a": 8.4, "b": 3.934, "c": 8.102, "beta": 107.29}, "sites": [["Mg", "4i", 0.3263, 0, 0.777], ["Pt", "4i", 0.014, 0, 0.3397], ["Pt", "4i", 0.3374, 0, 0.1123], ["Cu", "2a", 0, 0, 0], ["Cu", "4i", 0.3432, 0, 0.4468]], "relaxed_in": "r²SCAN", "before_relaxation": {"source": "a calculated one from the Alexandria database", "space_group": "C2/m", "cell": {"a": 8.515, "b": 3.967, "c": 8.195, "beta": 107.64}, "sites": [["Mg", "4i", 0.3267, 0, 0.7769], ["Pt", "4i", 0.0133, 0, 0.3397], ["Pt", "4i", 0.3372, 0, 0.1124], ["Cu", "2a", 0, 0, 0], ["Cu", "4i", 0.3425, 0, 0.4465]]}}, "notes_on_the_results": {"notes": ["No lower state came from starting with parallel spins."]}, "run_times": {"relaxation_and_ground_state": ["The learned potential PET-MAD, first guess at the structure, which DFT may not use (9 atoms): 11 s on 4 vCPUs (AMD EPYC).", "Our DFT code, r²SCAN single point, 2 runs (9 atoms): 13 s (72 k-points, spin-polarised) and 14 s (288 k-points, light settings) on 4 vCPUs (AMD EPYC).", "Our DFT code, r²SCAN single point, 3 runs (9 atoms): from 9 s (288 k-points, spin-polarised, light settings) to 13 s (768 k-points) on 16 vCPUs (AMD EPYC), summing to 33 s.", "Our DFT code, r²SCAN relaxation (9 atoms, 300 k-points, 6 steps): 16 s on 16 vCPUs (AMD EPYC).", "Our DFT code, r²SCAN single point with band energies (9 atoms, 384 k-points, bands at 548 k-points): 16 s on 16 vCPUs (AMD EPYC).", "Our DFT code, r²SCAN single point with density of states (9 atoms, 192 k-points, 1,536-point k-mesh for the density of states): 13 s on 16 vCPUs (AMD EPYC).", "Our DFT code, r²SCAN+SOC single point with density of states (9 atoms, 192 k-points, 1,536-point k-mesh for the density of states): 56 s on 16 vCPUs (AMD EPYC).", "Together these used 38 vCPU-minutes."]}}